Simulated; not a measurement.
{"formula": "Na2Er2O(BO3)2", "space_group": "P2_1/c", "property": "Bader charges", "method": {"name": "r²SCAN, with Bader's analysis of the density", "program": "our DFT code", "known_error": "In our tests on ten compounds of lanthanides with 4f in the core, our DFT code's charge on the lanthanide was 0.03 to 0.08 e higher than VASP's, and no other element's differed by more."}, "notes": ["Sites are numbered by element in the order of the structure's list, and are given only where an element's atoms differ by 0.05 e or more.", "A Bader charge is not an oxidation state: in a salt it's usually smaller, and in an alloy it also counts how the atoms share the space.", "Our own script averages the atoms' charges, and gives any maximum of the density on a bond between two like atoms of a non-metal or metalloid to those atoms.", "The remaining notes are on the crystal's structure and ground state.", "Er is calculated as trivalent, with its 4f electrons held in the core, so their moment and levels are left out. Its PAW file is pslibrary's, regenerated with an added f projector that was set by agreement with VASP.", "The gap in r²SCAN is usually too narrow, but the 4f levels that are left out, above all Pr's and Tb's, can really lie inside a wide gap, and make the real one narrower still."], "structure": {"cell": {"a": 10.5, "b": 6.155, "c": 10.132, "beta": 117.72}, "sites": [["Na", "4e", 0.0241, 0.058, 0.2611], ["Na", "4e", 0.111, 0.7333, 0.0495], ["Er", "4e", 0.3179, 0.0813, 0.9143], ["Er", "4e", 0.4848, 0.5391, 0.1831], ["B", "4e", 0.1857, 0.2481, 0.5818], ["B", "4e", 0.2933, 0.6528, 0.8522], ["O", "4e", 0.1029, 0.1639, 0.9443], ["O", "4e", 0.1332, 0.1461, 0.666], ["O", "4e", 0.1843, 0.7474, 0.8665], ["O", "4e", 0.335, 0.2354, 0.1339], ["O", "4e", 0.3525, 0.0447, 0.4146], ["O", "4e", 0.3517, 0.7414, 0.2713], ["O", "4e", 0.474, 0.6254, 0.5966]], "relaxed_in": "r²SCAN", "starting_structure": "a calculated one from the Materials Project"}, "values": {"mean_charges_e": {"Na": 0.88, "Er": 2.23, "B": 2.39, "O": -1.57}, "charges_of_unlike_sites_e": {"O1": -1.63, "O2": -1.63, "O3": -1.62, "O4": -1.57, "O5": -1.58, "O6": -1.58, "O7": -1.4}, "mean_basin_volumes_Å3": {"Na": 8.3, "Er": 12.1, "B": 1.6, "O": 14.4}}, "ground_state": {"method": "r²SCAN", "program": "our DFT code", "energy_above_hull_meV_per_atom": 0, "magnetic_order_without_4f_moments": "none"}, "run_times": {"this_property": ["Our DFT code, r²SCAN single point with Bader charges (52 atoms, 72 k-points): 62 s on 16 vCPUs (AMD EPYC)."]}}